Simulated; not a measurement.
{"formula": "NbNiS2", "space_group": "P2_1/c", "property": "plasma frequency and Fermi velocity", "method": {"name": "r²SCAN+rVV10", "program": "The DFT code and BoltzTraP2 26.3.1", "known_error": "In our tests on 28 metals, its plasma frequencies missed the measured ones by 13% in the median and were mostly too high, most of all in the magnets Fe and FeSn, at 1.7 and 2.6 times the measured."}, "notes": ["BoltzTraP2 interpolated the bands from 11776 irreducible k-points. The sums over the Fermi surface are at 300 K, without spin–orbit coupling. The plasma frequency is Drude's, unscreened. All electrons are taken to have one mean free path λ, which isn't calculated. Correlations that make electrons heavier are left out."], "caution": "Some of these results are doubtful; see the notes after them.", "values": {"plasma_frequency_eV": 0.94, "rms_fermi_velocity_1e5_m_per_s": 2.12, "resistivity_times_mean_free_path_1e-16_ohm_m2": 128, "lowest_plasma_frequency_eV": 0.36, "highest_plasma_frequency_eV": 1.43, "resistivity_times_mean_free_path_along_best_axis_1e-16_ohm_m2": 58.6, "resistivity_times_mean_free_path_along_worst_axis_1e-16_ohm_m2": 728}, "structure": {"cell": {"a": 7.308, "b": 5.907, "c": 7.641, "beta": 122.61}, "sites": [["Ni", "4e", 0.1499, 0.1372, 0.0787], ["Nb", "4e", 0.0341, 0.5241, 0.2084], ["S", "4e", 0.2007, 0.7464, 0.5687], ["S", "4e", 0.3156, 0.2365, 0.416]], "relaxed_in": "r²SCAN+rVV10", "starting_structure": "a calculated one from the Alexandria database"}, "ground_state": {"method": "r²SCAN+rVV10", "program": "dft", "energy_above_hull_meV_per_atom": 167, "magnetic_order": "none"}, "notes_on_the_results": {"notes": ["The plasma frequency is 1.43 eV along b, 0.69 at 6° from c and 0.36 at 6° from the normal to the bc plane, with a root mean square of 0.94. On their own k-mesh, these sums have 0.13 states per eV and atom at the Fermi level.", "The resistivity times λ is 58.6 × 10⁻¹⁶ Ω m² along b, 200 at 7° from c and 728 at 7° from the normal to the bc plane, with a harmonic mean of 128.", "In this method it has few carriers, whose number rests on a slight overlap of the bands, so these figures are only rough.", "The remaining notes are on the crystal's structure and ground state.", "The ground state's bands, in r²SCAN+rVV10, touch or overlap only slightly, and that functional can close a real gap."]}, "run_times": {"this_property": ["r²SCAN+rVV10 single point with band energies, 25 runs (16 atoms, 160 k-points): from 24 s (bands at 86 k-points) to 1.9 min (bands at 1,071 k-points) on 16 vCPUs, summing to 25 min.", "BoltzTraP2, band interpolation and Boltzmann transport, 4 runs (16 atoms, 6 bands): from 4 s (86 irreducible k-points) to 13 s (1,625 irreducible k-points) on 4 vCPUs (AMD EPYC), summing to 26 s.", "BoltzTraP2, band interpolation and Boltzmann transport, 2 runs (16 atoms, 6 bands): 40 s (4,246 irreducible k-points) and 6.0 min (11,776 irreducible k-points) on 32 vCPUs.", "Together these used 10 vCPU-hours."]}}